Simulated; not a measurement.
{"formula": "Hf2Ru5B2As", "space_group": "P4/mbm", "property": "orbital make-up of the electronic states", "method": {"name": "r²SCAN, with Löwdin's projections of the states", "program": "our DFT code", "known_error": "In our tests on 61 crystals, our DFT code and VASP agreed within 0.05 eV on a centre and 1 point on a share nine times in ten, but another choice of orbitals often changes a share by 10 to 60% of itself, and typically moves a centre by 0.1 eV, or by 0.3 for an early metal's d and 0.7 for a metal's p."}, "notes": ["Our DFT code projects the states on free atoms' orbitals, made orthogonal by Löwdin's method, and our own script averages over energy, so counts and shares are approximate.", "A shell's centre is the mean energy of the middle 80% of its filled states, over all its element's atoms, and its marks are the means around their 10% and 90% points. Its count includes its share of the bonds, so a formally empty shell has one too.", "Energies are from the Fermi level, and states are counted down to −12 eV, or −17 for Hf 5d, B 2p, As 4s and As 4p. A shell may have gaps between its marks, so its centre is a mean and needn't be a level. Weight in a distant band can pull a mark far out, and the centre too.", "Densities of states are of both spins, and are converged to about 5%, except beside narrow peaks and in dips. Those at the Fermi level are averaged over about 0.1 eV, so beside a steep edge they take in its tail.", "The rest of the states lies in shells that aren't named, such as most elements' outer s, or in no orbital, as between the atoms. Most metals' empty p shells aren't projected on, so their neighbours' counts and shares take in part of that weight.", "These states are calculated without spin–orbit coupling, which would split Hf 5d."], "structure": {"cell": {"a": 9.296, "c": 3.046}, "sites": [["Hf", "4g", 0.1751, 0.6751, 0], ["Ru", "2c", 0, 0.5, 0.5], ["Ru", "8j", 0.0695, 0.2132, 0.5], ["B", "4g", 0.3769, 0.8769, 0], ["As", "2a", 0, 0, 0]], "relaxed_in": "r²SCAN", "starting_structure": "a calculated one from the Alexandria database"}, "values": {"filled_shells": {"Hf 5d": {"electrons_per_atom": 2.8, "centre_eV": -3.01, "lower_mark_eV": -6.4, "upper_mark_eV": -0.8}, "Ru 4d": {"electrons_per_atom": 7.3, "centre_eV": -2.88, "lower_mark_eV": -5.7, "upper_mark_eV": -0.9}, "B 2p": {"electrons_per_atom": 2.4, "centre_eV": -4.37, "lower_mark_eV": -6.4, "upper_mark_eV": -1.6}, "As 4s": {"electrons_per_atom": 1.5, "centre_eV": -12.72, "lower_mark_eV": -13.7, "upper_mark_eV": -8.7}, "As 4p": {"electrons_per_atom": 3.4, "centre_eV": -5.16, "lower_mark_eV": -7.2, "upper_mark_eV": -2.1}}, "states_at_the_fermi_level_per_eV_per_atom": 0.3, "mean_states_per_eV_per_atom_in_ranges_from_the_fermi_level": {"−1.5 to 0 eV": 0.73, "−0.3 to 0 eV": 0.32, "0 to 0.3 eV": 0.26, "0 to 1.5 eV": 0.34}, "shares_at_the_fermi_level_percent": {"Ru 4d": 58, "Hf 5d": 18, "B 2p": 6, "As 4p": 3, "As 4s": 1, "the rest": 14}, "states_at_the_fermi_level_per_eV_per_atom_of_its_element": {"Hf 5d": 0.27, "Ru 4d": 0.35, "B 2p": 0.088, "As 4s": 0.036, "As 4p": 0.085}}, "ground_state": {"method": "r²SCAN", "program": "our DFT code", "energy_above_hull_meV_per_atom": 0, "magnetic_order": "none"}, "notes_on_the_results": {"notes": ["Within 1.5 eV of the Fermi level the density of states, per eV and atom and averaged over about 0.1 eV, is highest (1.07) at −1.05 eV. Within 1.5 eV of the Fermi level it is lowest (0.22) at +0.30 eV."]}, "run_times": {"this_property": ["Our DFT code, r²SCAN single point with density of states (20 atoms, 192 k-points, 1,078-point k-mesh for the density of states): 41 s on 16 vCPUs (AMD EPYC)."]}}